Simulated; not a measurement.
{"formula": "ZnInAl", "space_group": "P2_1/m", "property": "electric field gradients and quadrupole couplings", "method": {"name": "r²SCAN", "program": "dft", "known_error": "In our tests on 74 crystals, 83 quadrupole couplings of various elements lay typically 10% from the measured ones, and within 25% four times in five, though small ones can be far off."}, "notes": ["The gradients are for atoms at rest. Vzz is the tensor's principal value of largest size. A coupling is the size of eQVzz/h, for the isotope's tabulated quadrupole moment Q (Stone, IAEA, INDC(NDS)-0833, 2021).", "Spin–orbit coupling is left out, which can move the gradients at and beside In. In our tests it moved some heavy elements' by next to nothing, and Bi's in Bi₂Se₃ by over half."], "caution": "Some of these results are doubtful; see the notes after them.", "structure": {"cell": {"a": 5.059, "b": 3.99, "c": 6.091, "beta": 102.71}, "sites": [["Zn", "2e", 0.0968, 0.25, 0.3882], ["In", "2e", 0.7389, 0.25, 0.9425], ["Al", "2e", 0.5985, 0.25, 0.3871]], "relaxed_in": "r²SCAN", "starting_structure": "a calculated one from the Alexandria database"}, "values": {"sites": {"Zn": {"Vzz_1e21_V_per_m2": -3.55, "asymmetry": 0.52, "isotope": "67Zn", "quadrupole_coupling_size_MHz": 10.5, "highest_NQR_line_MHz": 3.0}, "In": {"Vzz_1e21_V_per_m2": 6.23, "asymmetry": 0.82, "isotope": "115In", "quadrupole_coupling_size_MHz": 116, "highest_NQR_line_MHz": 18.3}, "Al": {"Vzz_1e21_V_per_m2": -2.02, "asymmetry": 0.91, "Vzz_axis": "along a (towards a neighbouring Zn)", "isotope": "27Al", "quadrupole_coupling_size_MHz": 7.17, "highest_NQR_line_MHz": 1.93}}}, "ground_state": {"method": "r²SCAN", "program": "dft", "energy_above_hull_meV_per_atom": 73, "magnetic_order": "none"}, "notes_on_the_results": {"notes": ["By Löwdin's projections, Al's p orbital along the axis of Vzz holds 1.01 electrons, and the two across it 0.77 each on average. These counts move charge from anions to cations, so they compare only between sites with like neighbours, and to about 0.03 electron. In our tests such counts followed large changes of a gradient, but not always those of about 10%.", "At Zn and In, a coarser mesh of k-points may change the gradient by up to a quarter, or by 0.04 × 10²¹ V/m² where it is small.", "Where the asymmetry is near 1, Vzz's sign and axis say little."]}, "run_times": {"this_property": ["r²SCAN single point with electric field gradients, 2 runs (6 atoms): 11 s (1,584 k-points) and 17 s (3,276 k-points) on 16 vCPUs (AMD EPYC).", "r²SCAN single point (6 atoms, 672 k-points): 14 s on 4 vCPUs (AMD EPYC).", "Together these used 8.4 vCPU-minutes."]}}